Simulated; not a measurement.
{"formula": "InMo4Se8", "space_group": "F-43m", "property": "refractive index and optical absorption", "method": {"name": "r²SCAN by independent particles, moved to HSE06's gap, without excitons, local fields, phonons or spin–orbit coupling", "program": "dft", "known_error": "We have no test on magnets, and in our tests on 54 other crystals with direct gaps over 1.2 eV, it missed the refractive index measured below the gap by 3% on average."}, "notes": ["Spin–orbit coupling, which is left out, may change the gap and this spectrum.", "The onsets share the error of HSE06's gap. We have no test on such magnets, and in our tests on 44 magnetic insulators of 3d metals HSE06 missed the measured gap by 0.7 eV on average.", "The remaining notes are on the crystal's structure and ground state.", "r²SCAN can choose the wrong magnetic order, or give one to a crystal that really has none."], "caution": "Some of these results are doubtful; see the notes after them.", "structure": {"cell": {"a": 10.394}, "sites": [["In", "4a", 0, 0, 0], ["Mo", "16e", 0.4011, 0.4011, 0.4011], ["Se", "16e", 0.1411, 0.1411, 0.1411], ["Se", "16e", 0.6335, 0.6335, 0.6335]], "relaxed_in": "r²SCAN", "starting_structure": "a guess, made by putting other elements into another crystal's structure, and relaxing or resizing it with learned potentials"}, "values": {"refractive_index_at_long_wavelengths": 3.46, "electronic_permittivity": 12.0, "refractive_index_at_589_nm": 4.05, "abbe_number": null, "onset_of_direct_absorption_at_1_per_μm_eV": 0.98, "onset_above_band_gap_eV": 0.02, "onset_of_direct_absorption_at_10_per_μm_eV": 2.11, "direct_absorption_at_589_nm_per_μm": 9.6, "efficiency_of_an_ideal_solar_cell_0.5_μm_thick_by_direct_absorption_percent": 22.1}, "ground_state": {"method": "r²SCAN", "program": "dft", "energy_above_hull_meV_per_atom": 36, "magnetic_order": "ferromagnetic", "kind_of_order_is_decided_in_this_method": false}, "notes_on_the_results": {"notes": ["Every transition is moved up by 0.60 eV, which makes the least direct gap 0.96 eV, as in HSE06. That is also its band gap.", "The transition across r²SCAN's least direct gap, at X, is weak: its Kane energy 2|p|²/m is 0.01 eV, as a mean over polarisations. The first transition at that point whose mean Kane energy is 1 eV or more lies 1.76 eV higher.", "The polarisations' onsets lie close together: their spread, from where one reaches 1 per μm to where all do, is 0.03 eV.", "Up to 8 eV, the mean ε₂, smoothed by 0.1 eV, has peaks of 2.1 at 1.2 eV, 14 at 3.2 eV and 15 at 5.8 eV.", "Light of 589 nm lies above the direct gap, so the index there is the real part of a complex one, which we haven't tested and which can change fast with the wavelength. The mean index rises by 0.5846 from 656 to 486 nm, for an Abbe number of 5.2, which doesn't count, since the crystal absorbs at or near those wavelengths.", "Sunlight (AM1.5G) offers 50.4 mA/cm² above the band gap of 0.96 eV, of which a film 500 nm thick on a mirror, with no reflection at its front, absorbs 36.1. With only the radiative loss of a perfect absorber with that gap, a film's efficiency would be 22.1%. That is as uncertain as the absorption near the edge.", "The shift exceeds the gap that it corrects, so the strength of the absorption near the edge is uncertain. Where that absorption is strong, the index is uncertain too, even at long wavelengths. In a magnet one shift for all transitions is crude, and those within an ion's own shell, which colour many such crystals, are missing. Its magnetic order, with its orbitals, has less symmetry than the given structure, and so adds to any difference between polarisations. Domains, or warmth, would average that part out.", "The order of its spins splits polarisations that the given structure makes alike, so the spread of the onsets is unsure, and the birefringence may owe something to that order.", "HSE06 can hold up moments and open a false gap in a compound of a 4d or 5d metal that is really a metal, as many ruthenates and molybdates are.", "The remaining notes are on the crystal's structure and ground state.", "The magnetic order is undecided, since the lowest states are too close to rank with confidence.", "A distortion to a lower symmetry strains the crystal by up to 1.0% and shifts atoms by up to 0.05 Å, which is averaged out in the structure that is given.", "In r²SCAN, a gap as narrow as this crystal's is often half the real one, or less."]}, "run_times": {"this_property": ["HSE06 single point with band energies, 2 runs (13 atoms, 3×3×3 k-mesh, bands at 8 k-points, spin-polarised): 2.3 to 2.7 min each on 16 vCPUs (Intel Xeon).", "PBEsol+U single point, 2 runs (13 atoms, 2×2×2 k-mesh, spin-polarised): 9 to 17 s each on 4 vCPUs (Intel Xeon).", "PBEsol+U search for the lowest filling of the orbitals (13 atoms, 2×2×2 k-mesh, spin-polarised, light settings): 4.0 min on 4 vCPUs (Intel Xeon).", "r²SCAN single point with independent-particle optics (13 atoms, 5×5×5 k-mesh, 173 bands, k·p interpolation between the k-points, spin-polarised): 8.2 min on 4 vCPUs (Intel Xeon).", "r²SCAN single point with independent-particle optics (13 atoms, 5×5×5 k-mesh, 1 k-point for the optics, 37 empty bands, spin-polarised): 5.8 min on 4 vCPUs (Intel Xeon).", "Together these used 2.6 vCPU-hours."]}}